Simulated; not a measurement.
{"material": "Two layers of WS₂, parallel, under a vertical pressure of 8 GPa", "series": ["Two layers of WS₂, parallel: the vertical pressure changes"], "method": "Plane-wave PAW DFT in VASP, with static nuclei and a dipole correction, for a free-standing stack. It's relaxed in r²SCAN+rVV10 at 380 eV and 12×12 k-points, and again in each of rev-vdW-DF2, optB86b-vdW and LDA, on that method's own lattice. The lattice is the lone layer's. HSE06-D3(BJ) gives single points on the r²SCAN+rVV10 structures, at 350 eV and 9×9 k-points. Levels are generalised Kohn–Sham ones, on the mesh and the lines of symmetry, or for HSE06 on its mesh and at the main method's edges and valleys. Spin–orbit coupling is left out unless it's named, and starts with spin were tried in r²SCAN+rVV10. Each layer's type of structure is assumed, and it may never have been made in that form. The whole upper layer is shifted along the cell's long diagonal, and at each shift only its mean place in the plane is held. Each stacking keeps its symmetry, which in the hollows is threefold. Barriers and stresses are read from a Fourier series through those energies and slopes. The pressure is a constant force on the outermost atoms, whose work the energies include. Real bilayers switch by moving their walls, so the barrier gives no coercive field. The FFT grids are set by hand, so that compared runs share them, and VASP warns wherever one is under its accurate size.", "definitions": "In the eclipsed stacking the facing anions lie over each other, and the hollow ones are a third and two thirds of the cell's long diagonal from it. A stacking's letters are its planes' sites from the bottom, with capitals for the anions and a space between layers. Two layers are parallel if the sites run the same way from the first plane of each to its second. The binding energy is against the layers alone on the same lattice, per area of one interface, and a spacing is between the facing planes of atoms. The potential's step is the electrostatic potential in the vacuum above less that below, and so is positive where the dipole points up. An electron's vacuum level is that much higher below than above. The polarisation is the dipole per area, which is ε₀ times the step. The moved electrons are those that cross the middle of a gap as the layers are put together.", "known_errors": ["Against measurements, r²SCAN+rVV10's mean absolute error, as a share of their mean, is 16% for the steps of BN's and four dichalcogenides' parallel stacks of 2 to 6 layers (chiefly Wang et al., arXiv:2108.07659, and Cao et al., arXiv:2407.20303; 14 values, mostly too low; 18% in changes between like cases, with 13 of 16 the right way; mark met); 2.8% for a BN bilayer's steps up to 1.7 GPa (arXiv:2609.30491; 5 values, mostly too high; 13% in changes between like cases, with 10 of 10 the right way; mark met); 6% for the splittings at K between the layers of WSe₂ (2 values; 36% in changes between like cases, with 1 of 1 the right way; mark met); 7% for bilayers' shear modes (10 values, mostly too low; 29% in changes between like cases, with 4 of 4 the right way; mark met); 6% for their breathing modes (7 values, mostly too low; 48% in changes between like cases, with 5 of 5 the right way; mark met); 51% for a shear wall's width in WS₂ (Weston et al., arXiv:1911.12664, who don't define it; 1 value, too high; mark missed); 0.3% for hexagonal layers' lattice constants, against their bulk crystals' (11 values, mostly too high; 2.2% in changes between like cases, with 53 of 53 the right way; mark met); 1.6% for the distances between layers' middles, against their bulk crystals' (13 values, mostly too high; 3.4% in changes between like cases, with 67 of 67 the right way; mark met). The marks are our own, and were set beforehand.", "Barriers and binding energies weren't checked against measurements. In an early sample of these bilayers, the bridge's energy differs from the RPA's by 6% (40 cases, and 30% at worst) in r²SCAN+rVV10, and by 77% (40 cases, mostly above, and 124% at worst) in HSE06-D3(BJ). Neither the RPA nor HSE06-D3(BJ) has its own spacings, on which that energy depends steeply.", "The LDA has no long-range dispersion. Its binding energies in an early sample of bilayers differ from r²SCAN+rVV10's by 34% (144 cases, mostly below, and 50% at worst).", "In an early sample, Quantum ESPRESSO differs from VASP by 7% (47 cases, mostly below, and at worst −9.9 against +1.9 mV) in the step, and 11% (56 cases, mostly below, and 18% at worst) in the bridge's energy. Each such percentage is the sum of the differences' sizes over the sum of the values'. A later case can differ by more than the sample's worst.", "A Janus layer's own step differs between the codes through Quantum ESPRESSO's potentials, which were made for PBE. In one MoSSe layer its step is 11% under VASP's with PseudoDojo's and 5% over with SG15's, while harder potentials move VASP's by under 2%.", "Band edges and gaps weren't checked against measurements. These methods' gaps, HSE06's included, are usually under a free layer's quasiparticle gap."], "layers_from_the_bottom": [{"layer": "WS₂", "structure": "trigonal prismatic (H)", "r²SCAN+rVV10": {"own_lattice_constant_A": 3.173, "strain_percent": 0.0, "size_of_its_own_step_V": 0.0}}], "symmetry": "The two hollow stackings are each other's mirror images, with the same energy and opposite dipoles. So only the first is listed, and the bridge and the eclipsed stacking have no vertical dipole.", "lattice_constant_A": {"r²SCAN+rVV10": 3.173, "rev-vdW-DF2": 3.17, "optB86b-vdW": 3.168, "LDA": 3.131}, "stackings": {"first hollow": {"sites": "AbA BcB", "spacing_A": {"r²SCAN+rVV10": 2.625, "rev-vdW-DF2": 2.559, "optB86b-vdW": 2.565, "LDA": 2.477}, "potential's_step_mV": {"r²SCAN+rVV10": -141.9, "rev-vdW-DF2": -148.8, "optB86b-vdW": -146.2, "LDA": -172.9, "HSE06-D3(BJ)": -136.0}, "upward_force_left_on_the_upper_layer_eV_per_A_per_cell": {"HSE06-D3(BJ)": -0.237}, "electrons_moved_up_1e12_per_cm2": {"r²SCAN+rVV10": [5.52]}, "rise_of_the_mean_potential_at_the_atoms_between_the_layers_mV": {"r²SCAN+rVV10": -140.7, "rev-vdW-DF2": -147.2, "rev-vdW-DF2 with spin–orbit coupling": -145.6, "optB86b-vdW": -144.5, "LDA": -170.9, "HSE06": -135.0}, "shear_mode_of_rigid_layers_per_cm": {"r²SCAN+rVV10": 32.3, "rev-vdW-DF2": 33.9, "optB86b-vdW": 33.6, "LDA": 36.6}, "breathing_mode_of_rigid_layers_per_cm": {"r²SCAN+rVV10": 57.8, "rev-vdW-DF2": 58.8, "optB86b-vdW": 58.3, "LDA": 60.7}, "gap_eV": {"r²SCAN+rVV10": 0.953, "rev-vdW-DF2": 0.904, "rev-vdW-DF2 with spin–orbit coupling": 0.847, "optB86b-vdW": 0.927, "LDA": 0.854, "HSE06": 1.319}, "valence_and_conduction_edges_against_the_vacuum_above_eV": {"r²SCAN+rVV10": [-5.173, -4.22], "rev-vdW-DF2": [-5.196, -4.291], "rev-vdW-DF2 with spin–orbit coupling": [-5.194, -4.348], "optB86b-vdW": [-5.157, -4.23], "LDA": [-5.086, -4.233], "HSE06": [-5.357, -4.039]}, "their_places": {"r²SCAN+rVV10": ["Γ, with 44% and 56% on the layers from the bottom", "K, with 100% and 0% on the layers from the bottom"], "rev-vdW-DF2 with spin–orbit coupling": ["Γ, with 45% and 55% on the layers from the bottom", "K, with 100% and 0% on the layers from the bottom"], "HSE06": ["Γ, with 45% and 55% on the layers from the bottom", "K, with 100% and 0% on the layers from the bottom"]}, "splitting_of_the_top_two_filled_levels_at_K_meV": {"r²SCAN+rVV10": 169.0, "rev-vdW-DF2": 180.0, "rev-vdW-DF2 with spin–orbit coupling": 180.0, "optB86b-vdW": 177.0, "LDA": 216.0, "HSE06": 163.0}}, "bridge": {"sites": "midway between the hollows", "energy_over_the_first_hollow_meV_per_cell": {"r²SCAN+rVV10": 54.44, "LDA": 66.8, "HSE06-D3(BJ)": 70.78}, "spacing_A": {"r²SCAN+rVV10": 2.715, "LDA": 2.581}, "upward_force_left_on_the_upper_layer_eV_per_A_per_cell": {"HSE06-D3(BJ)": -0.218}}, "eclipsed": {"sites": "AbA AbA", "energy_over_the_first_hollow_meV_per_cell": {"r²SCAN+rVV10": 303.63, "rev-vdW-DF2": 315.37, "optB86b-vdW": 310.07, "LDA": 334.53, "HSE06-D3(BJ)": 377.62}, "spacing_A": {"r²SCAN+rVV10": 3.169, "rev-vdW-DF2": 3.128, "optB86b-vdW": 3.131, "LDA": 3.095}, "upward_force_left_on_the_upper_layer_eV_per_A_per_cell": {"HSE06-D3(BJ)": -0.174}}}, "sliding_between_the_hollows": {"change_in_the_step_from_the_first_to_the_second_mV": {"r²SCAN+rVV10": 283.8, "rev-vdW-DF2": 297.6, "optB86b-vdW": 292.5, "LDA": 345.7, "HSE06-D3(BJ)": 271.9}, "half_the_change_in_polarisation_pC_per_m": {"r²SCAN+rVV10": 1.256, "rev-vdW-DF2": 1.317, "optB86b-vdW": 1.295, "LDA": 1.531, "HSE06-D3(BJ)": 1.204}, "methods_agree_on_that_change's_sign": "yes", "barrier_from_the_lower_hollow_meV_per_cell": {"r²SCAN+rVV10": 54.44, "LDA": 66.8}, "barrier_from_the_lower_hollow_meV_per_A2": {"r²SCAN+rVV10": 6.242, "LDA": 7.868}, "largest_shear_stress_out_of_the_lower_hollow_MPa": {"r²SCAN+rVV10": 1702.0, "rev-vdW-DF2": 1861.0, "optB86b-vdW": 1831.0, "LDA": 2180.0}}, "lone_wall_between_opposite_domains": {"model": "These are worked out from each method's sliding curve and the layer's stiffness, by the continuum Frenkel–Kontorova model of two flat sheets that share the strain, and not from a cell with a wall in it. A shear wall runs along the slip, and a tensile one across it. The width is the slip over its steepest gradient.", "layer's_C11_and_C12_N_per_m": {"r²SCAN+rVV10": [159.1, 35.3], "rev-vdW-DF2": [150.3, 31.2], "optB86b-vdW": [151.2, 31.5], "LDA": [158.4, 32.1]}, "shear_wall's_energy_eV_per_nm": {"r²SCAN+rVV10": 1.882, "rev-vdW-DF2": 1.928, "optB86b-vdW": 1.916, "LDA": 2.109}, "shear_wall's_width_nm": {"r²SCAN+rVV10": 2.28, "rev-vdW-DF2": 2.14, "optB86b-vdW": 2.16, "LDA": 2.02}, "tensile_wall's_energy_eV_per_nm": {"r²SCAN+rVV10": 3.018, "rev-vdW-DF2": 3.063, "optB86b-vdW": 3.045, "LDA": 3.341}, "tensile_wall's_width_nm": {"r²SCAN+rVV10": 3.65, "rev-vdW-DF2": 3.4, "optB86b-vdW": 3.43, "LDA": 3.2}}, "r²SCAN+rVV10_along_the_long_diagonal": {"shift_from_the_eclipsed_stacking_A": [0.0, 0.916, 1.832, 2.29, 2.748], "energy_meV_per_cell": [303.63, 177.12, 0.0, 30.24, 54.44], "spacing_A": [3.169, 2.927, 2.625, 2.673, 2.715], "potential's_step_mV": [0.0, -29.8, -141.9, -95.1, 0.0]}, "r²SCAN+rVV10_structure_in_the_first_hollow": {"cell_A": [[2.7482, -1.5867, 0.0], [2.7482, 1.5867, 0.0], [0.0, 0.0, 24.0]], "fractional_positions": {"S": "0.0000 0.0000 0.3165; 0.0000 0.0000 0.4453; 0.3333 0.3333 0.5547; 0.3333 0.3333 0.6835", "W": "0.3333 0.3333 0.3808; 0.6667 0.6667 0.6191"}}, "run_times": ["r²SCAN+rVV10 relaxation in VASP, 5 runs (3 to 6 atoms): 40 to 487 s each on 8 vCPUs (AMD EPYC, Intel Xeon).", "r²SCAN+rVV10 relaxation in VASP, 6 runs (3 to 6 atoms): 91 to 700 s each on 16 vCPUs (AMD EPYC, Intel Xeon).", "r²SCAN+rVV10 single point and bands in VASP (6 atoms): 166 s on 16 vCPUs (AMD EPYC).", "r²SCAN+rVV10 single points in VASP (6 atoms): 453 s on 8 vCPUs (AMD EPYC).", "rev-vdW-DF2 relaxation in VASP, 9 runs (3 to 6 atoms): 31 to 331 s each on 8 vCPUs (AMD EPYC, Intel Xeon).", "rev-vdW-DF2 single point and bands in VASP (6 atoms): 63 s on 8 vCPUs (AMD EPYC).", "rev-vdW-DF2 single point and bands with spin–orbit coupling in VASP (6 atoms): 325 s on 16 vCPUs (AMD EPYC).", "rev-vdW-DF2 single points in VASP (6 atoms): 218 s on 8 vCPUs (AMD EPYC).", "optB86b-vdW relaxation in VASP, 9 runs (3 to 6 atoms): 34 to 365 s each on 8 vCPUs (AMD EPYC, Intel Xeon).", "optB86b-vdW single point and bands in VASP (6 atoms): 76 s on 8 vCPUs (AMD EPYC).", "optB86b-vdW single points in VASP (6 atoms): 266 s on 8 vCPUs (AMD EPYC).", "LDA relaxation in VASP, 9 runs (3 to 6 atoms): 21 to 251 s each on 8 vCPUs (AMD EPYC, Intel Xeon).", "LDA single point and bands in VASP (6 atoms): 89 s on 8 vCPUs (AMD EPYC).", "LDA single points in VASP (6 atoms): 230 s on 8 vCPUs (AMD EPYC).", "HSE06-D3(BJ) single point in VASP, 3 runs (6 atoms): 581 to 1,726 s each on 32 vCPUs (AMD EPYC).", "r²SCAN+rVV10 single points with spin in VASP (6 atoms): 376 s on 8 vCPUs (AMD EPYC).", "r²SCAN+rVV10 single points of the layers, together and alone, in VASP (6 atoms): 292 s on 8 vCPUs (AMD EPYC)."]}